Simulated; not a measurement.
{"formula": "BaSbO2Cl", "space_group": "Cmcm", "property": "quasiparticle band gap", "method": {"name": "G₀W₀ from r²SCAN, without phonons or spin–orbit coupling, but for the values that name the coupling", "program": "dft", "known_error": "In our tests on 25 oxides such as SnO₂, CaO and LaAlO₃, G₀W₀ from r²SCAN missed 12 measured band gaps by 0.4 eV on average, either way, and lay 0.3 above 13 edges of absorption."}, "notes": ["For the gap with spin–orbit coupling, each band edge is moved as the coupling moves it in r²SCAN.", "Excitons absorb light below this gap: by some tens of meV in a covalent semiconductor, by up to several tenths of an eV in an oxide, and by 1 to 4 eV where molecular ions or separate groups, such as NO₂⁻ or VO₄³⁻, hold them.", "The DFT code gives the quasiparticle levels, and our own scripts extrapolate them in plane waves and k-points and interpolate them onto a denser mesh of k-points.", "Coordinates of k are in the reciprocal axes of the conventional cell."], "caution": "Some of these results are doubtful; see the notes after them.", "structure": {"cell": {"a": 5.88, "b": 12.924, "c": 5.544}, "sites": [["Ba", "4c", 0, 0.1278, 0.25], ["Sb", "4c", 0, 0.4311, 0.25], ["O", "8e", 0.2837, 0, 0], ["Cl", "4c", 0, 0.7518, 0.25]], "relaxed_in": "r²SCAN", "starting_structure": "a measured one from the Crystallography Open Database"}, "values": {"band_gap_eV": 4.85, "gap_type": "direct, or nearly so", "valence_top_at": "near k = (0.39, 0.03, 0)", "conduction_bottom_at": "near k = (0.39, 0.03, 0)", "least_direct_gap_eV": 4.85, "numerical_error_eV": 0.08, "quasiparticle_weight_at_valence_top": 0.79, "quasiparticle_weight_at_conduction_bottom": 0.83, "gap_between_the_same_states_in_r²SCAN_eV": 3.34, "gap_between_the_same_states_with_bare_exchange_eV": 10.3, "band_gap_with_spin_orbit_eV": 4.83, "gap_type_with_spin_orbit": "indirect, but nearly direct", "valence_top_with_spin_orbit_at": "zone-boundary point k = (0.5, 0.5, 0)", "least_direct_gap_with_spin_orbit_eV": 4.84}, "ground_state": {"method": "r²SCAN", "program": "dft", "energy_above_hull_meV_per_atom": 0, "band_gap_eV": 3.34, "band_gap_with_spin_orbit_eV": 3.32, "magnetic_order": "none"}, "notes_on_the_results": {"notes": ["Other k-points, in another valley or along a flat band, lie so near an edge in energy that whether the gap is direct is too close to tell. Taken at face value, the valence band is about as high at the zone-boundary point k = (0.5, 0.5, 0) as at a point near k = (0.39, 0.03, 0).", "In r²SCAN the valence-band top is at the zone-boundary point k = (0.5, 0.5, 0), where G₀W₀'s band is too near its own top to tell which is higher.", "On 36 k-points, with the screening and the empty bands cut off at 100 eV, G₀W₀'s gap is an unconverged 4.51 eV. Extrapolating the mesh, from 15 and 36 points, changes that by −0.01 eV. Extrapolating the basis, by runs with harder PAW files and cutoffs of up to 260 eV on a coarser mesh, and by a remainder that is fitted to higher cutoffs in small cells, changes it by +0.35 eV. An edge lies between the mesh's points, where the correction is interpolated. The numerical error is about ±0.08 eV, mostly from the basis."]}, "run_times": {"this_property": ["G₀W₀@r²SCAN quasiparticle energies with their ground state, 4 runs (10 atoms): from 9 s (4 k-points, 522 bands, 100 eV screening cutoff) to 36 s (4 k-points, 1,064 bands, 165 eV screening cutoff) on 4 vCPUs (Intel Xeon), summing to 83 s.", "G₀W₀@r²SCAN quasiparticle energies with their ground state, 2 runs (10 atoms): 9 s (36 k-points, 522 bands, 100 eV screening cutoff) and 25 s (4 k-points, 2,055 bands, 260 eV screening cutoff) on 16 vCPUs.", "r²SCAN single point with band energies, 2 runs (10 atoms, 48 k-points): 5 s (bands at 3 k-points) and 8 s (bands at 13 k-points) on 4 vCPUs.", "r²SCAN+SOC single point with band energies (10 atoms, 48 k-points, with a search for the band edges over many further k-points): 3 s on one H100 GPU.", "Together these used 15 vCPU-minutes and 3 s of an H100."]}}